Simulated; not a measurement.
{"defect": "a vacancy of O", "passivant": "2 F", "place": "1.8 Å into the amorphous La₂O₃ from interface 1, amorphous La₂O₃ under amorphous SiO₂", "stack": "amorphous La₂O₃ on amorphous SiO₂", "series": ["the passivants of one O vacancy (at O45, a vacancy of O) in a stack of amorphous La₂O₃ on amorphous SiO₂, by the passivant"], "model": "The clean cell has 195 atoms and is 11.0 × 11.0 Å in the plane. It repeats 13 Å of amorphous La₂O₃ and 13 Å of amorphous SiO₂, with no vacuum. The periodic stack has 13 Å of amorphous La₂O₃ and 13 Å of amorphous SiO₂, with two abrupt interfaces and no hydrogen. Both glasses were melted and quenched together, with walls to keep their cations from mixing, on the learned potential NEP89, and then annealed on the learned potential PET-MAD, while a restraint kept the layers from polarising along the normal. This one was chosen from 8 that r²SCAN relaxed, by their energies, gaps, built-in fields and odd coordinations. r²SCAN aged it by keeping whichever of 280 local disturbances lowered it, and relaxed its atoms and its period at a fixed area. It is one model of many possible local structures.", "method": "Plane-wave PAW DFT in our DFT code, with waves that fade out about a cutoff of 510 eV and end at 561, the one k-point (¼, ¼, ¼) and 0.01 eV of Gaussian smearing. The meta-GGA r²SCAN and the screened hybrid HSE06 each relaxed all the atoms, at a fixed lattice. The learned potential PET-MAD, which knows no charge, relaxed 40 starts of the bare defect and 60 with the passivant, and proposed their forms. Rough neutral single points, and then the relaxed states' orbitals, suggested which charges could be stable with the Fermi level between about -0.2 and 5.0 eV on HSE06's scale below. No charge past ±4 was tried, nor past ±2 in a cell that differs from the clean one only by an O atom or an added H. r²SCAN relaxed the likeliest forms, and any that were built by rule, with the charge +2, +1, 0 or −1 when bare and +2, +1 or 0 with the passivant. In each charge that the bare defect or the passivated one held, it also relaxed any new form among the lowest two that another learned potential found from those forms and 32 or more distortions. For the bare and the passivated defect that search had two rounds, whose starts and forms are counted together, repeats included. The second had more and other distortions, and handed up to twice as many forms to r²SCAN. In the end, in the model of the images, one Gaussian and its dipole were replaced, unless that gave a lower energy, by three Gaussian charges of either sign, at the defect's centre and 4 Å above and below it, which add up to its own and are fitted to the far atoms' potential. The forms were then ranked again. HSE06 relaxed the lowest of them, and further starts. Each charge's lowest state was then solved again with a free spin and a search for lower electronic states. A charge counts only if it stays at the defect, and its periodic images are removed by this study's own solution of Komsa and Pasquarello's model for layered dielectrics. The single points are only of the charges that HSE06 holds. So small a cell can't show a shallow level. A layer's band edges are calculated apart, in the same functional on a k-mesh, and lined up by the potential at its inner atoms. They are the bulk material's, and lack a thin layer's confinement, though a monolayer's are those of the lone sheet. A crystal's have r²SCAN's shift from spin–orbit coupling, which nothing else has, and a glass's lie in the tails of its bands. No energy has vibrations or temperature.", "known_errors": "Against 10 measured activation energies of H₂'s reaction with dangling bonds and of the H's loss, with zero-point terms, HSE06 was 0.35 eV off on average (16% of their size). That missed our marks, but beat predicting no change between like cases. The others' mean misses were: HISS 0.36 eV (17%), r²SCAN 0.39 eV (18%). At the Si and Ge of a channel, its barriers counted from H₂ in the gas were on average 0.33 eV too low (21%), and its energies to free an H atom 0.48 eV too high (18%). Some of the measured barriers count from H₂ dissolved in the oxide, which could move that first error by 0.1 eV (6%) either way. Those are all in Si, SiGe, SiC or SiO₂, and no other material's, passivant's or step's energy was checked. r²SCAN's anharmonic X–H stretches were on average 2.6% from 12 measured ones, some of them on free surfaces. That failed our check, as it did no better between like cases than predicting no change. Against 10 measured levels of dangling bonds at Si and SiC under SiO₂, HSE06 was 0.58 eV off on average (28% of the gap). That failed our check, as it did no better between like cases than predicting no change. On Si its +1/0 levels were on average 0.31 eV too low (28%), and its 0/−1 levels 0.13 eV too high (12%). On SiC those of a C adatom over a second-layer C, which may not be the measured centre, were 2.01 eV too high (62%). Against 46 measured levels of main-group defects in bulk crystals, placed in the middle of such stacks' channels, HSE06 gave a value for 43, and was 0.13 eV off on average (7% of the gap). That missed our marks, but beat predicting no change between like cases. Against 24 measured levels of transition metals placed likewise, HSE06 was 0.18 eV off on average (13% of the gap). That passed our check. Against 9 measured levels in insulators, which are less surely assigned, HSE06 gave a value for 7, and was 0.54 eV off on average (8% of the insulator's calculated gap), mostly too low. That missed our marks, but beat predicting no change between like cases. Against 36 measured valence offsets at insulators, HSE06 was 0.73 eV off on average (36% of their size), mostly too low. That missed our marks, but beat predicting no change between like cases. HSE06's isotropic hyperfine couplings were a median of 22% from 9 measured ones. That missed our marks, but beat predicting no change between like cases. A 4×4 k-mesh moved r²SCAN's formation energies of seven defects by up to 0.03 eV (about 1%) in a stack on Si that is 12 Å wide, and a Si vacancy's by 0.18 eV (about 5%) in one of 11 Å. The search for forms had one round unless the method says two, and it can miss a lower one, above all in a glass. After one round, a harder search put some charge over 0.1 eV lower in r²SCAN in 18 of 70 random defects, by 0.55 eV on average (19% of those formation energies) and up to 1.3. After two, a third round did so in 8 of 50 others, by 0.47 eV on average (23% of those formation energies) and up to 1.0. A state with fewer than two unpaired electrons had our DFT code's light search for lower electronic states, and its standard one lowered none of 180 such states. In 139 defects, VASP's r²SCAN levels on the same structures differed by 0.02 eV on average (0.8% of the first layer's HSE06 gap). In 73 cases drawn at random, a wider search from another seed found a passivated form over 0.1 eV lower in r²SCAN for 21, by up to 3.44 eV (74% of its binding energy). In 69 cases, VASP's r²SCAN binding energy on the same structures differed by 0.03 eV on average (0.5%).", "notes": ["The lone interstitial: In HSE06's charge −1 it brings the new bonds La1–F196, La7–F196, La12–F196, La15–F196, La17–O85, La20–O85, La28–O146, La31–O146 and La34–O62. Charge +1 is lower in part of the gap, with holes in a new bond between two of the stack's anions beside the F. In HSE06's charge −1 the stack has rebonded well beyond the defect, and an atom over 5 Å away has moved by over 1 Å. Its energy and levels include that rearrangement.", "Where a charge has rebonded, that goes into its binding and reaction energies too.", "Bare: In r²SCAN the search found a lower electronic state for charge 0, whose energy is given without a relaxation of its own.", "Bare: In HSE06's charge +2 every held start rebonded, so that the defect left the site at which it was made, or spread into the glass. A level to a charge that stayed includes that rearrangement, which needn't be undone when the carrier returns.", "Bare: In r²SCAN charge +1 lies 0.52 eV lower, by its relaxation alone, once the defect has moved to a site nearby, which isn't counted here.", "Bare: In charge +2 and 0 the atoms ended in different forms in HSE06 and r²SCAN, so part of their difference is one of structure.", "Bare: No vacancy was annealed. An ionic glass can close up around an ionised one, so charge +2 may reach lower forms, which would raise its levels. In two bulk cells of amorphous IGZO, anneals gained 0.5 to 0.9 eV, though much of that may have been the glass's own ageing.", "Bare: A level within about 1 eV of an edge of amorphous La₂O₃ may be that of a carrier which the glass traps by itself, beside the defect.", "With the passivant: In HSE06 these atoms have left their sites in the clean stack, by up to 2.0 Å: in charge +2, +1 and 0, O134. The energies and levels of such a charge include that rearrangement.", "With the passivant: In charge +1 the atoms ended in different forms in HSE06 and r²SCAN, so part of their difference is one of structure.", "With the passivant: In HSE06's charge +2, +1 and 0 the stack has rebonded well beyond the defect, and an atom over 5 Å away has moved by over 1 Å. Its energy and levels include that rearrangement.", "With the passivant: In HSE06's charge +2 the stack's own anions have bonded to each other (O55–O134), which takes two holes. A level that makes such a bond may be the stack's own, and the search reaches it beside only some defects.", "The interstitial F that some binding energies count from isn't at the named place in every charge. In HSE06 its charge −1 lies 2.4 Å into the amorphous La₂O₃.", "Bare: In HSE06's charge +2 the atoms that have moved or rebonded reach nearly or right across the cell, so that form may need its own periodic images. "], "conventions": "Edges, levels and orbitals count from each functional's own valence edge of amorphous La₂O₃, where that layer comes nearest to the bare defect, though a lone interstitial inside that layer counts from the edge at its own place. A built-in field makes that edge vary with depth, which moves any energy that changes the charge. A binding energy is what it takes to remove the passivant, and a reaction energy is negative where passivation gives energy off. An energy at an edge or at mid-gap has the Fermi level there in amorphous La₂O₃, and each defect in its lowest held charge. Atoms keep their numbers in the clean stack, added ones follow those, and z runs across the layers. Each near atom is at its periodic image nearest the defect, so a bond may cross the cell's edge. An IAO charge is an atom's charge in our DFT code's intrinsic atomic orbitals.", "band_edges_eV": {"HSE06": {"amorphous La₂O₃": {"valence": 0.0, "conduction": 4.72}, "amorphous SiO₂": {"valence": -2.08, "conduction": 5.39}}, "HISS": {"amorphous La₂O₃": {"valence": 0.0, "conduction": 5.35}, "amorphous SiO₂": {"valence": -2.36, "conduction": 6.18}}, "TASK": {"amorphous La₂O₃": {"valence": 0.0, "conduction": 4.85}, "amorphous SiO₂": {"valence": -2.14, "conduction": 6.35}}, "r²SCAN": {"amorphous La₂O₃": {"valence": 0.0, "conduction": 3.73}, "amorphous SiO₂": {"valence": -1.87, "conduction": 4.49}}}, "binding_energy_eV": {"against 2 free F atoms": {"with both in charge +2": {"HSE06": 8.56, "HISS": 8.77, "r²SCAN": 9.04}, "with both in charge +1": {"HSE06": 11.0, "HISS": 11.4, "r²SCAN": 11.73}, "with both in charge 0": {"HSE06": 14.01, "HISS": 14.41, "r²SCAN": 14.7}, "at the valence edge": {"HSE06": 8.56, "HISS": 8.77, "r²SCAN": 9.04}, "at mid-gap": {"HSE06": 10.24, "HISS": 10.2, "r²SCAN": 11.4}, "at the conduction edge": {"HSE06": 14.01, "HISS": 14.41, "r²SCAN": 14.7}}, "against 2 separate atoms of interstitial F, as found at one place 5.2 Å into the amorphous La₂O₃": {"at the valence edge, with that as the fluoride ion": {"HSE06": 3.35, "r²SCAN": 1.73}, "at mid-gap, with that as the fluoride ion": {"HSE06": 0.3, "r²SCAN": 0.36}, "at the conduction edge, with that as the fluoride ion": {"HSE06": -0.65, "r²SCAN": -0.07}, "at the valence edge, with that in its lowest charge, which in HSE06 is +1": {"HSE06": -1.4, "r²SCAN": 0.22}}}, "reaction_energy_at_mid-gap_eV": {"exchanging atoms with F₂ molecules": {"HSE06": -8.69, "HISS": -8.9, "r²SCAN": -9.69}, "from 2 HF, giving off H₂": {"HSE06": -2.88, "HISS": -2.82, "r²SCAN": -4.06}}, "effect on the gap of amorphous La₂O₃": {"bare, it has a deep level in the gap, with a charge that has rebonded; with the passivant, it has a deep level in the gap": ["HSE06", "HISS", "TASK", "r²SCAN"]}, "lowest_held_charges_as_the_Fermi_level_rises_through_that_gap": {"bare": {"HSE06": ["+2", "0"], "HISS": ["+2", "0"], "TASK": ["+2", "0"], "r²SCAN": ["+2", "0"]}, "passivated": {"HSE06": ["+2", "0"], "HISS": ["+2", "0"], "TASK": ["+2", "0"], "r²SCAN": ["+2", "0"]}}, "charge_transition_levels_eV": {"bare": {"+2/+1, which are never the lowest together in HSE06": {"HSE06": 4.37, "HISS": 4.89, "TASK": 4.23, "r²SCAN": 3.6}, "+2/0": {"HSE06": 4.25, "HISS": 4.78, "TASK": 4.13, "r²SCAN": 3.52}, "+1/0, which are never the lowest together in HSE06": {"HSE06": 4.13, "HISS": 4.67, "TASK": 4.03, "r²SCAN": 3.43}}, "passivated": {"+2/+1, which are never the lowest together in HSE06": {"HSE06": 1.92, "HISS": 2.26, "TASK": 0.89, "r²SCAN": 0.91}, "+2/0": {"HSE06": 1.52, "HISS": 1.96, "TASK": 0.59, "r²SCAN": 0.68}, "+1/0, which are never the lowest together in HSE06": {"HSE06": 1.12, "HISS": 1.66, "TASK": 0.29, "r²SCAN": 0.46}}}, "agreement_of_the_functionals": {"spread_of_the_binding_energy_at_mid-gap": "1.20 eV, or 12% of HSE06's binding energy", "all_give_the_reaction_with_the_elements_one_sign": true}, "bare_at_mid-gap_in_HSE06": [{"charge": "+2", "net_spin_moment_mu_B": 0, "atoms": [{"atom": "La36", "bonds_angstrom": {"O126": 2.27, "O157": 2.449, "O151": 2.453, "O181": 2.56, "O54": 2.633, "O70": 2.634, "O60": 2.756}, "iao_charge": 1.24, "iao_charge_in_the_clean_stack": 1.21}, {"atom": "La24", "bonds_angstrom": {"O48": 2.365, "O142": 2.369, "O131": 2.397, "O126": 2.473, "O187": 2.656, "O181": 2.816, "O62": 2.985}, "iao_charge": 1.2, "iao_charge_in_the_clean_stack": 1.19}, {"atom": "La34", "bonds_angstrom": {"O89": 2.323, "O190": 2.393, "O62": 2.475, "O63": 2.482, "O126": 2.491, "O64": 2.853}, "iao_charge": 1.19, "iao_charge_in_the_clean_stack": 1.2}, {"atom": "La31", "bonds_angstrom": {"O85": 2.272, "O142": 2.31, "O79": 2.503, "O158": 2.534, "O70": 2.747}, "iao_charge": 1.22, "iao_charge_in_the_clean_stack": 1.21}, {"atom": "La1", "bonds_angstrom": {"O70": 2.239, "O167": 2.293, "O64": 2.374, "O157": 2.432, "O84": 2.55}, "iao_charge": 1.15, "iao_charge_in_the_clean_stack": 1.08}, {"atom": "O126", "bonds_angstrom": {"La36": 2.27, "La24": 2.473, "La34": 2.491}, "bond_angles_degrees": [102.5, 106.9, 141.1], "iao_charge": -0.76, "iao_charge_in_the_clean_stack": -0.71}, {"atom": "La8", "bonds_angstrom": {"O132": 2.296, "O153": 2.323, "O81": 2.436, "O66": 2.443, "O178": 2.608, "O56": 2.837}, "iao_charge": 1.09, "iao_charge_in_the_clean_stack": 1.1}, {"atom": "O168", "bonds_angstrom": {"La12": 2.308, "La3": 2.407, "La11": 2.587}, "bond_angles_degrees": [94.4, 111.0, 135.4], "iao_charge": -0.77, "iao_charge_in_the_clean_stack": -0.77}], "distances_across_the_defect_angstrom": {"La36–La24": 3.7, "La24–La34": 3.99, "La24–La31": 4.15, "La36–La31": 4.2, "La36–La34": 4.49, "La34–La31": 4.67}, "new_bonds_angstrom": {"La2–O160": 2.95, "La8–O81": 2.44, "La14–O56": 2.9, "La14–O176": 3.14, "La18–O55": 2.99, "La20–O73": 2.57, "La24–O126": 2.47, "La31–O79": 2.5, "La34–O62": 2.48, "La36–O126": 2.27}, "broken_bonds_angstrom": {"La1–O126": 3.58, "La8–O168": 3.29, "La10–O81": 3.44, "La14–O79": 4.09, "La20–O126": 5.47, "La27–O55": 3.59, "La31–O126": 3.28, "La33–O81": 3.45}, "largest_move_of_a_host_atom_angstrom": {"within 5 Å": 2.99, "beyond": 1.14}, "included_correction_for_periodic_images_eV": 0.04}], "passivated_in_HSE06": [{"charge": "+2", "net_spin_moment_mu_B": 0, "atoms": [{"atom": "F196", "bonds_angstrom": {"La36": 2.374, "La34": 2.541, "La24": 2.583}, "bond_angles_degrees": [105.6, 114.7, 139.5], "iao_charge": -0.49}, {"atom": "F197", "bonds_angstrom": {"La28": 2.437, "La12": 2.589, "La1": 3.053}, "bond_angles_degrees": [89.3, 131.8, 138.9], "iao_charge": -0.55}, {"atom": "La36", "bonds_angstrom": {"O151": 2.335, "O157": 2.347, "O70": 2.373, "F196": 2.374, "O181": 2.638, "O60": 2.699, "O54": 2.834}, "iao_charge": 1.28, "iao_charge_in_the_clean_stack": 1.21}, {"atom": "La24", "bonds_angstrom": {"O142": 2.244, "O48": 2.316, "O131": 2.357, "F196": 2.583, "O187": 2.613, "O181": 2.753}, "iao_charge": 1.19, "iao_charge_in_the_clean_stack": 1.19}, {"atom": "La34", "bonds_angstrom": {"O190": 2.234, "O89": 2.46, "F196": 2.541, "O63": 2.543, "O62": 2.552, "O126": 2.669, "O64": 2.765}, "iao_charge": 1.24, "iao_charge_in_the_clean_stack": 1.2}, {"atom": "La31", "bonds_angstrom": {"O142": 2.297, "O85": 2.37, "O126": 2.508, "O158": 2.515, "O70": 2.64, "O79": 2.713}, "iao_charge": 1.19, "iao_charge_in_the_clean_stack": 1.21}, {"atom": "La6", "bonds_angstrom": {"O76": 2.314, "O53": 2.425, "O154": 2.444, "O188": 2.445, "O39": 2.517, "O176": 2.75}, "iao_charge": 1.25, "iao_charge_in_the_clean_stack": 1.23}, {"atom": "O137", "bonds_angstrom": {"La16": 2.357, "La29": 2.396, "La22": 2.575}, "bond_angles_degrees": [92.8, 97.2, 157.7], "iao_charge": -0.78, "iao_charge_in_the_clean_stack": -0.79}], "distances_across_the_defect_angstrom": {"La36–La24": 3.95, "La36–La31": 4.24, "La24–La34": 4.32, "La24–La31": 4.32, "La34–La31": 4.4, "La36–La34": 4.61}, "new_bonds_angstrom": {"La1–F197": 3.05, "La2–O160": 2.89, "La6–O176": 2.75, "La8–O81": 2.46, "La12–F197": 2.59, "La16–O134": 2.74, "La17–O89": 2.5, "La18–O55": 2.5, "La19–O168": 2.65, "La24–F196": 2.58, "La28–F197": 2.44, "La31–O79": 2.71, "La34–O62": 2.55, "La34–F196": 2.54, "La35–O178": 2.68, "La36–F196": 2.37, "O55–O134": 1.47}, "broken_bonds_angstrom": {"La6–O137": 3.36, "La8–O178": 3.73, "La12–O134": 4.25, "La14–O79": 3.96, "La16–O55": 3.51, "La17–O142": 3.84, "La24–O62": 3.34, "La27–O55": 4.28, "La33–O81": 3.42}, "largest_move_of_a_host_atom_angstrom": {"within 5 Å": 2.06, "beyond": 1.12}, "included_correction_for_periodic_images_eV": -0.11}, {"charge": "+1", "net_spin_moment_mu_B": 1, "atoms": [{"atom": "F196", "bonds_angstrom": {"La36": 2.366, "La34": 2.543, "La24": 2.595}, "bond_angles_degrees": [106.2, 113.2, 140.0], "iao_charge": -0.49}, {"atom": "F197", "bonds_angstrom": {"La28": 2.463, "La12": 2.602, "La1": 3.011}, "bond_angles_degrees": [90.3, 127.6, 141.9], "iao_charge": -0.55}, {"atom": "La36", "bonds_angstrom": {"O151": 2.336, "O157": 2.352, "O70": 2.356, "F196": 2.366, "O181": 2.651, "O60": 2.71, "O54": 2.836}, "iao_charge": 1.27, "iao_charge_in_the_clean_stack": 1.21}, {"atom": "La24", "bonds_angstrom": {"O142": 2.231, "O48": 2.327, "O131": 2.347, "F196": 2.595, "O187": 2.611, "O181": 2.787}, "iao_charge": 1.18, "iao_charge_in_the_clean_stack": 1.19}, {"atom": "La34", "bonds_angstrom": {"O190": 2.245, "O89": 2.429, "F196": 2.543, "O62": 2.543, "O63": 2.551, "O126": 2.621, "O64": 2.828}, "iao_charge": 1.22, "iao_charge_in_the_clean_stack": 1.2}, {"atom": "La31", "bonds_angstrom": {"O142": 2.298, "O85": 2.373, "O158": 2.455, "O126": 2.53, "O79": 2.662, "O70": 2.664}, "iao_charge": 1.17, "iao_charge_in_the_clean_stack": 1.21}, {"atom": "O134", "bonds_angstrom": {"La18": 2.565, "La3": 2.589, "La12": 2.714, "La16": 3.064}, "bond_angles_degrees": [76.3, 89.4, 90.8, 100.7, 157.3, 164.5], "iao_charge": -0.47, "iao_charge_in_the_clean_stack": -0.71}, {"atom": "La8", "bonds_angstrom": {"O132": 2.272, "O153": 2.285, "O66": 2.372, "O81": 2.478, "O195": 2.766, "O56": 2.873, "O168": 2.925}, "iao_charge": 1.04, "iao_charge_in_the_clean_stack": 1.1}], "distances_across_the_defect_angstrom": {"La36–La24": 3.97, "La36–La31": 4.24, "La24–La34": 4.29, "La24–La31": 4.33, "La34–La31": 4.41, "La36–La34": 4.61}, "new_bonds_angstrom": {"La1–F197": 3.01, "La2–O160": 2.93, "La3–O134": 2.59, "La8–O81": 2.48, "La12–F197": 2.6, "La14–O56": 2.79, "La16–O134": 3.06, "La17–O89": 2.48, "La18–O55": 2.44, "La19–O168": 2.61, "La24–F196": 2.59, "La28–F197": 2.46, "La31–O79": 2.66, "La34–O62": 2.54, "La34–F196": 2.54, "La35–O178": 2.57, "La36–F196": 2.37}, "broken_bonds_angstrom": {"La8–O178": 3.83, "La14–O79": 4.0, "La16–O55": 3.35, "La17–O142": 3.92, "La24–O62": 3.31, "La27–O55": 3.96, "La28–O134": 3.65, "La33–O81": 3.39}, "largest_move_of_a_host_atom_angstrom": {"within 5 Å": 1.83, "beyond": 1.09}, "hirshfeld_spins": {"O134": 0.83}, "hyperfine_couplings_MHz": [{"atom": "O134", "isotope": "O-17", "isotropic": -41.4, "principal_values": [-297.6, 85.6, 87.7]}, {"atom": "O55", "isotope": "O-17", "isotropic": -10.6, "principal_values": [-31.7, -0.2, 0.1]}, {"atom": "O168", "isotope": "O-17", "isotropic": -8.4, "principal_values": [-27.9, 1.3, 1.5]}, {"atom": "La12", "isotope": "La-139", "isotropic": -17.2, "principal_values": [-18.7, -17.8, -15.1]}], "localised_orbitals": [{"eV": 2.11, "spin": "down", "filling": 0.0, "share_on_the_near_atoms": 0.81, "largest_shares": {"O134": 0.76}}], "included_correction_for_periodic_images_eV": -0.06}, {"charge": "0", "net_spin_moment_mu_B": 0, "atoms": [{"atom": "F196", "bonds_angstrom": {"La36": 2.359, "La34": 2.542, "La24": 2.582}, "bond_angles_degrees": [106.3, 111.7, 140.7], "iao_charge": -0.49}, {"atom": "F197", "bonds_angstrom": {"La28": 2.512, "La12": 2.664, "La1": 2.825}, "bond_angles_degrees": [92.9, 118.9, 147.9], "iao_charge": -0.56}, {"atom": "La36", "bonds_angstrom": {"O70": 2.329, "O151": 2.341, "O157": 2.354, "F196": 2.359, "O181": 2.656, "O60": 2.731, "O54": 2.798}, "iao_charge": 1.26, "iao_charge_in_the_clean_stack": 1.21}, {"atom": "La24", "bonds_angstrom": {"O142": 2.224, "O131": 2.335, "O48": 2.34, "F196": 2.582, "O187": 2.616, "O181": 2.819}, "iao_charge": 1.17, "iao_charge_in_the_clean_stack": 1.19}, {"atom": "La34", "bonds_angstrom": {"O190": 2.255, "O89": 2.411, "O62": 2.518, "F196": 2.542, "O63": 2.571, "O126": 2.582, "O64": 2.897}, "iao_charge": 1.21, "iao_charge_in_the_clean_stack": 1.2}, {"atom": "La31", "bonds_angstrom": {"O142": 2.31, "O85": 2.371, "O158": 2.436, "O126": 2.527, "O79": 2.626, "O70": 2.685}, "iao_charge": 1.16, "iao_charge_in_the_clean_stack": 1.21}, {"atom": "La8", "bonds_angstrom": {"O153": 2.277, "O132": 2.277, "O66": 2.38, "O81": 2.547, "O168": 2.696, "O195": 2.816, "O56": 2.947}, "iao_charge": 1.05, "iao_charge_in_the_clean_stack": 1.1}, {"atom": "O178", "bonds_angstrom": {"La20": 2.352, "La10": 2.48, "La35": 2.507, "La3": 2.616}, "bond_angles_degrees": [96.3, 102.4, 103.2, 104.0, 105.3, 140.8], "iao_charge": -0.74, "iao_charge_in_the_clean_stack": -0.75}], "distances_across_the_defect_angstrom": {"La36–La24": 3.96, "La24–La34": 4.24, "La36–La31": 4.26, "La24–La31": 4.34, "La34–La31": 4.4, "La36–La34": 4.62}, "new_bonds_angstrom": {"La1–F197": 2.82, "La2–O160": 2.96, "La3–O134": 2.46, "La8–O81": 2.55, "La12–F197": 2.66, "La14–O56": 2.77, "La17–O89": 2.48, "La18–O55": 2.52, "La19–O168": 2.48, "La24–F196": 2.58, "La28–F197": 2.51, "La31–O79": 2.63, "La34–O62": 2.52, "La34–F196": 2.54, "La35–O178": 2.51, "La36–F196": 2.36}, "broken_bonds_angstrom": {"La8–O178": 3.85, "La14–O79": 4.04, "La16–O55": 3.41, "La17–O142": 4.01, "La24–O62": 3.26, "La27–O55": 3.97, "La28–O134": 3.51, "La33–O81": 3.29}, "largest_move_of_a_host_atom_angstrom": {"within 5 Å": 1.66, "beyond": 1.14}, "included_correction_for_periodic_images_eV": -0.01, "near_atoms_angstrom": {"O70": [1.21, -1.0, 0.47], "O126": [0.16, 1.48, -1.06], "F196": [-1.84, -0.1, 0.93], "La31": [0.26, -0.85, -2.04], "La1": [1.69, 1.28, 0.69], "La36": [-0.35, -1.47, 2.14], "O142": [-1.97, -1.35, -1.67], "La34": [-2.04, 2.28, 0.04], "O157": [1.0, 0.18, 3.13], "O64": [0.28, 2.94, 1.64], "F197": [3.33, 0.19, -1.34], "La24": [-3.57, -1.67, -0.16], "O54": [-0.58, -3.85, 0.69], "O158": [1.0, 0.6, -3.85], "O85": [1.68, -2.66, -2.6], "O151": [1.24, -3.17, 2.41], "La20": [0.34, 2.88, -3.1], "O89": [-1.9, 3.32, -2.13], "O181": [-2.81, -2.44, 2.44], "O63": [-3.19, 2.19, 2.34], "O167": [3.79, 2.4, 0.65], "O62": [-4.41, 1.47, -0.27], "O79": [-0.73, -1.87, -4.24], "O177": [3.85, -3.0, -0.51], "O60": [-1.17, -1.08, 4.71], "O190": [-2.1, 4.48, 0.49], "O88": [2.82, 2.81, -3.08], "La28": [4.01, -1.82, -2.68], "O48": [-3.47, -4.01, -0.06], "La3": [-3.43, 2.21, -3.72], "O187": [-5.05, -1.18, 1.94], "La12": [4.72, 2.45, -1.61], "O178": [-1.11, 2.44, -4.9], "La35": [-0.6, 0.09, -5.61], "O131": [-4.79, -2.22, -2.07], "La18": [3.2, 0.96, -4.73], "O153": [-2.96, -4.43, -3.04], "O134": [5.28, 1.32, -3.62], "O168": [-4.9, 4.2, -3.06], "O195": [-3.92, 2.87, -5.94], "O66": [-3.91, -3.3, -5.71], "O81": [-1.26, -4.92, -6.05], "La10": [-1.68, 3.29, -7.16], "La8": [-3.49, 5.48, -4.97], "O132": [5.36, 5.5, -5.71], "O56": [-3.39, 4.91, -7.86]}}], "higher_forms_with_the_passivant": {"charge +1": {"HSE06": [{"eV_higher": 0.07, "net_spin_moment_mu_B": 1, "new_bonds_angstrom": {"La1–F197": 2.73, "La2–O160": 2.95, "La3–O134": 3.1, "La8–O81": 2.48, "La12–F197": 2.66, "La14–O56": 2.84, "La17–O89": 2.52, "La18–O55": 2.55, "La19–O168": 2.77, "La24–F196": 2.56, "La28–F197": 2.5, "La31–O79": 2.69, "La34–O62": 2.54, "La34–F196": 2.54, "La35–O178": 2.63, "La36–F196": 2.38}, "broken_bonds_angstrom": {"La8–O178": 3.71, "La14–O79": 4.0, "La17–O142": 3.82, "La24–O62": 3.32, "La27–O55": 3.85, "La33–O81": 3.44}}], "r²SCAN": [{"eV_higher": 0.35, "net_spin_moment_mu_B": 1, "new_bonds_angstrom": {"La1–F197": 2.71, "La2–O160": 3.11, "La3–O134": 2.96, "La12–F197": 2.59, "La18–O55": 2.76, "La24–F196": 2.55, "La28–F197": 2.53, "La31–F197": 3.06, "La34–F196": 2.62, "La36–F196": 2.44}, "broken_bonds_angstrom": {"La27–O55": 3.58, "La34–O62": 3.4}}]}, "charge 0": {"HSE06": [{"eV_higher": 0.12, "net_spin_moment_mu_B": 0, "new_bonds_angstrom": {"La1–F197": 2.77, "La2–O160": 2.94, "La3–O134": 2.47, "La8–O81": 2.54, "La12–F197": 2.65, "La14–O56": 2.71, "La18–O55": 2.57, "La19–O168": 2.53, "La24–F196": 2.53, "La28–F197": 2.53, "La31–O79": 2.64, "La34–O62": 2.66, "La34–F196": 2.61, "La35–O178": 2.48, "La36–F196": 2.4}, "broken_bonds_angstrom": {"La8–O178": 3.84, "La14–O79": 4.08, "La16–O55": 3.37, "La24–O62": 3.17, "La27–O55": 3.99, "La28–O134": 3.27, "La33–O81": 3.36}}], "r²SCAN": [{"eV_higher": 0.07, "net_spin_moment_mu_B": 0, "new_bonds_angstrom": {"La1–F197": 2.7, "La2–O160": 2.93, "La3–O134": 2.57, "La8–O81": 2.56, "La10–O195": 2.65, "La12–F197": 2.64, "La14–O56": 2.7, "La18–O55": 2.68, "La24–F196": 2.53, "La28–F197": 2.55, "La31–O79": 2.64, "La34–F196": 2.59, "La35–O178": 2.54, "La36–F196": 2.4}, "broken_bonds_angstrom": {"La8–O178": 3.72, "La14–O79": 4.13, "La27–O55": 3.91, "La33–O81": 3.38}}, {"eV_higher": 0.2, "net_spin_moment_mu_B": 0, "new_bonds_angstrom": {"La1–F197": 2.71, "La7–F197": 2.63, "La12–F197": 2.69, "La24–F196": 2.53, "La28–F197": 2.96, "La34–F196": 2.62, "La36–F196": 2.44}}, {"eV_higher": 0.55, "net_spin_moment_mu_B": 0, "new_bonds_angstrom": {"La1–F197": 2.42, "La7–O166": 2.96, "La8–O81": 3.03, "La17–O89": 2.73, "La24–F196": 2.4, "La25–O64": 2.64, "La31–F196": 2.68, "La34–F196": 2.73, "La34–F197": 2.46, "La36–F196": 2.53, "La36–F197": 2.46}, "broken_bonds_angstrom": {"La19–O177": 3.23, "La24–O62": 3.47, "La34–O64": 3.93}}]}}, "run_times": ["r²SCAN relaxation in our DFT code, 16 runs (194 to 195 atoms): 83 to 1,485 s each on 16 vCPUs (AMD EPYC, AMD EPYC 9755, Intel Xeon, Intel Xeon 6975P-C, Intel Xeon Platinum 8488C).", "search of the defect's forms with the learned potential PET-MAD, 6 runs (194 to 196 atoms): 145 to 308 s each on 16 vCPUs (AMD EPYC, Intel Xeon).", "r²SCAN single point with a search for lower states in our DFT code, 4 runs (194 to 195 atoms): 114 to 1,435 s each on 16 vCPUs (AMD EPYC, AMD EPYC 9755).", "r²SCAN rough single points on the proposed forms in our DFT code, 17 runs (194 to 196 atoms): 47 to 279 s each on 16 vCPUs (AMD EPYC, AMD EPYC 9755, Intel Xeon, Intel Xeon 6975P-C).", "relaxations with a learned potential, and not DFT, 14 runs (194 to 196 atoms): 5 to 21 s each on one shared H100.", "HSE06 relaxation in our DFT code, 8 runs (194 to 195 atoms): 438 to 4,666 s each on 16 vCPUs (AMD EPYC, AMD EPYC 9755, Intel Xeon).", "HSE06 single point with a search for lower states in our DFT code (195 atoms): 28 s on one H200.", "HSE06 single point with a search for lower states in our DFT code, 3 runs (194 atoms): 490 to 1,135 s each on 32 vCPUs (AMD EPYC, Intel Xeon).", "r²SCAN relaxation in our DFT code, 50 runs (195 to 196 atoms): 13 to 54 s each on one H100.", "r²SCAN single point with a search for lower states in our DFT code, 8 runs (196 atoms): 11 to 14 s each on one H100.", "HSE06 relaxation in our DFT code, 11 runs (196 atoms): 18 to 38 s each on one H100.", "HSE06 single point with a search for lower states in our DFT code, 6 runs (196 atoms): 30 to 42 s each on one H100.", "HISS single point with a search for lower states in our DFT code, 3 runs (194 atoms): 544 to 1,675 s each on 32 vCPUs (AMD EPYC, Intel Xeon).", "HISS single point with a search for lower states in our DFT code (195 atoms): 43 s on one H200.", "TASK single point with a search for lower states in our DFT code, 4 runs (194 to 195 atoms): 116 to 3,155 s each on 16 vCPUs (AMD EPYC, Intel Xeon).", "HISS single point with a search for lower states in our DFT code, 3 runs (196 atoms): 45 to 61 s each on one H100.", "TASK single point with a search for lower states in our DFT code, 3 runs (196 atoms): 12 to 13 s each on one H100."]}